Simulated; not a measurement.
{"what": "Modifying a surface, as before an etch: added Br, on bare Al(111)", "coverage": "1 Br atom in the cell, which is 1.2 per nm², or 1/12 for each (1×1) cell of the unreconstructed face", "series": "The coverage changes, through 1, 3, 4, 6, 9 and 12 in the cell.", "method": "Plane-wave PAW DFT in our DFT code, with a smooth cutoff centred on 570 eV, a shifted 4×4 mesh, a dipole correction, and Gaussian smearing of 0.2 eV, extrapolated to zero. Slabs and gases were relaxed in r²SCAN+rVV10. RPBE and rev-vdW-DF2 are single points on the r²SCAN+rVV10 structures and lattice, and of those only rev-vdW-DF2 has dispersion. The cell keeps the untreated lattice, so a modified layer can be strained. Energies have no zero-point, thermal or spin–orbit terms, and none is a barrier. Each slab's energy had a search for lower electronic states, spin-polarised ones included. Each gas is the lowest of a few shapes, in each functional's own lowest spin, which needn't be the measured ground state.", "starting_surface": "Al₆₀, over 82.7 Å². The slab was cut from the bulk crystal, with 5 atomic layers. The lowest 2 are held at the bulk's places.", "search": "Basin hopping with short anneals, on the learned potentials PET-MAD-XS and PET-MAD-S (1.6), which have no spin, tried 6,513 structures, with the added atoms on the surface, in its bonds and beneath it. The lowest structures with other added elements were also tried here, first on a learned potential. The surface's own atoms could move, but none was added or lost. A structure didn't count if a molecule had come off, if two like added atoms had bonded, if one lay among the held atoms, or if it stood over 6 Å above the starting top. DFT calculated 3 of them and relaxed 2, with PET-MAD-S choosing the optimiser's steps. DFT ranked them without spin, apart from the few that had a search for lower states. The lowest in this cell needn't be the real surface's form, nor one that it can reach.", "known_errors": "This kind's check against measurements passed for structures, and missed for energies and levels. In r²SCAN+rVV10, 25 bond lengths of adatoms on metals, Si and Ge were off by a mean 1.3% (0.03 Å), and the commonest site was right in all 30 layers, though for I on Ni(100) the lowest structure was a rebuilt one, and not the measured overlayer. It overbound H, O, Cl and I on metals by a mean 12% of the bond to the free atom (0.41 eV in 14 cases, against a mark of 8%), and by 28% in the four with a halogen. On those 14, rev-vdW-DF2 erred by 12% and RPBE by 5%. They take the lowest calculated coverage, which can be below the measured one. In r²SCAN+rVV10, eight changes of a work function, ionisation energy or electron affinity were off by a mean 38% (0.51 eV, against a mark of 25%), and 11 of 12 measured signs were right. The largest error was 87% (2.6 eV), for O on diamond, where the search found a rebuilt layer that the real surface needn't have. Against nine measured enthalpies of reactions among main-group gases, the bare electronic energies were off by a mean 2% (0.16 eV) in r²SCAN+rVV10, 8% in RPBE, 5% in rev-vdW-DF2 and 2% in HSE06. Against four of tungsten's fluorides, which also lack spin–orbit coupling, r²SCAN+rVV10 overbound by a mean 7% (0.9 eV). Removal energies haven't been checked against measurements, and aren't etch rates. They can jump by several eV between coverages, with how well the hole heals. Of about 1,600 whose remaining atoms another calculation also reached, a fifth were over 10% lower with the rest in its lowest known form. RPBE's removal energies can be far below the others'. In one test each on Si, TiN and HfO₂, relaxing the slabs in RPBE at its own volume raised them by 1, 5 and 19% (up to 0.65 eV), which closed under a fifth of that difference. A second search, twice as hard and from another seed, ended over 0.05 eV a cell above or below the first in 3 of 78 plain overlayers, and in 33 of 76 rebuilt layers. Those 33 differed by a median 3% of the mean reaction energy (0.04 eV), and four by over 10%. On the same structures and one k-point, VASP differed from our DFT code by a mean 0.7% in both 173 reaction energies (0.01 eV) and 100 removal energies (0.03 eV).", "lowest_structure_in_r²SCAN+rVV10": "The added atoms lie on the surface, and break none of its back bonds.", "reaction_energies_eV (negative is downhill)": [{"reaction": "1/2 Br₂(g) → Br(surface)", "mean_from_the_starting_surface": {"r²SCAN+rVV10": -1.9, "RPBE": -1.51, "rev-vdW-DF2": -1.81}, "methods_on_its_sign": "they agree"}, {"reaction": "Br(g) → Br(surface)", "mean_from_the_starting_surface": {"r²SCAN+rVV10": -3.06, "RPBE": -2.63, "rev-vdW-DF2": -3.05}, "methods_on_its_sign": "they agree"}, {"reaction": "HBr(g) → Br(surface) + 1/2 H₂(g)", "mean_from_the_starting_surface": {"r²SCAN+rVV10": -1.37, "RPBE": -1.03, "rev-vdW-DF2": -1.36}, "methods_on_its_sign": "they agree"}], "taking_off_an_atom": {"about": "The energy to take one atom of the surface into the gas, alone or with ligands from within 5 Å. PET-MAD-S ranked up to 12 unlike atoms that have enough within that reach, mostly with only their own and the nearest others, and DFT relaxed what the easiest of those left behind. That had no further search, so each value is an upper bound on its reaction's energy in this cell. A lone atom was taken from a modified site. Bonds and moves are net changes, since a like atom can drop into the hole. Only these products were tried.", "from_this_surface": [{"leaves_as": "AlBr(g)", "its_unpaired_electrons_in_r²SCAN+rVV10": 0, "energy_eV": {"r²SCAN+rVV10": 2.78, "RPBE": 1.92, "rev-vdW-DF2": 2.23}, "methods_on_the_sign": "they agree", "bonds_cut": {"Al–Al": 9, "Al–Br": 1}, "its_ligands": "It had none of its 1 ligand, and took 1 from other atoms.", "atoms_tried": 3, "largest_move_of_the_rest_Å": 0.31}], "from_the_starting_surface": [{"leaves_as": "Al(g)", "its_unpaired_electrons_in_r²SCAN+rVV10": 1, "energy_eV": {"r²SCAN+rVV10": 4.39, "RPBE": 3.73, "rev-vdW-DF2": 3.83}, "methods_on_the_sign": "they agree", "bonds_cut": {"Al–Al": 9}, "atoms_tried": 1, "largest_move_of_the_rest_Å": 0.04}]}, "the_modified_layer": {"about": "All in r²SCAN+rVV10, as means over each group. For the surface's own atoms, two numbers are the values before and after the modification. Bonds are judged by distance. A back bond joins two of the starting surface's atoms, other than H and terminal groups, and counts as broken once it's 25% longer or another atom has gone into it. ICOHP (more negative for a stronger covalent bond, and not a bond energy) and the bond order ICOBI come from our DFT code's own, still provisional projection, and compare only between bonds of the same elements. Bader's charges are left out where their basins are in doubt. Löwdin's depend on the projection, and show only trends.", "added_atoms": [{"atoms": "1 Br, bonded to 1 Al", "height_over_those_Å": 2.37, "Bader_charge_e": -0.79, "Löwdin_charge_e": -0.26, "Br–Al": {"length_Å": 2.367, "ICOHP_eV": -5.35, "ICOBI": 0.72}}], "lowest_and_highest_added_atom_over_the_starting_top_Å": [2.64, 2.64], "mean_distance_to_the_nearest_like_added_atom_Å": {"Br": 9.77}, "the_surface's_atoms": [{"atoms": "1 Al, bonded to 1 Br of the added atoms", "rise_Å": 0.28, "Bader_charge_e": [0.01, 0.76], "change_of_Löwdin_charge_e": 0.13, "back_bonds_an_atom": {"before": 9.0, "kept": 9.0}, "kept_back_bonds": {"to": "Al", "length_Å": [2.833, 2.925], "ICOHP_eV": [-1.97, -1.67], "ICOBI": [0.305, 0.245]}}], "broken_back_bonds_in_the_cell": 0}, "levels_eV": {"work_function_before_and_after": {"r²SCAN+rVV10": [4.19, 4.81], "RPBE": [4.02, 4.63], "rev-vdW-DF2": [4.24, 4.85]}, "its_change": {"r²SCAN+rVV10": 0.62, "RPBE": 0.61, "rev-vdW-DF2": 0.61}}, "other_structures": {"others_that_r²SCAN+rVV10_relaxed_to_within_0.01_to_0.2_eV_a_cell": 1, "some_with_other_sites_or_bonds (which needn't be the next lowest)": [{"r²SCAN+rVV10_energy_above_this_one_eV_a_cell": 0.07, "added_atoms": "1 Br bonded to 2 Al. Broken bonds of the surface's own: 0."}]}, "structure": {"about": "Relaxed in r²SCAN+rVV10, in Cartesian Å, and without its 36 deepest atoms.", "cell": [[9.77, 0.0, 0.0], [-4.885, 8.461, 0.0], [0.0, 0.0, 29.0]], "added": ["Br 4.07 7.13 13.94"], "others": ["Al 4.07 7.05 11.57", "Al -0.82 4.23 11.29", "Al 4.07 1.41 11.29", "Al 6.52 2.81 11.29", "Al -0.82 7.05 11.29", "Al 1.63 2.82 11.28", "Al -3.25 5.63 11.26", "Al 6.49 0.00 11.26", "Al 4.08 4.21 11.26", "Al 1.61 5.64 11.26", "Al 1.64 0.01 11.25", "Al -0.81 1.43 11.25", "Al 3.27 8.44 8.96", "Al 5.67 7.05 8.95", "Al 3.27 5.66 8.95", "Al -1.64 5.64 8.94", "Al 5.70 1.40 8.94", "Al 3.26 2.82 8.93", "Al -1.63 8.46 8.93", "Al 8.14 2.81 8.93", "Al 0.81 4.23 8.93", "Al 5.70 4.22 8.92", "Al 0.81 7.05 8.92", "Al 0.82 1.42 8.92"]}, "run_times": ["r²SCAN+rVV10 relaxation of the starting surface in our DFT code, with other functionals' single points (60 atoms): 284 s on 16 vCPUs (AMD EPYC).", "r²SCAN+rVV10 relaxations of a gas in our DFT code, with other functionals' single points, 6 runs (1 to 2 atoms): 29 to 1,029 s each on 8 vCPUs (AMD EPYC, AMD EPYC 9755).", "relaxations with the treatment undone, on the learned potential PET-MAD-S (1.6): 12 s on 32 vCPUs (Intel Xeon 6975P-C).", "r²SCAN+rVV10 relaxations of the surfaces that products leave behind, in our DFT code, with other functionals' single points, 2 runs (59 atoms): 225 to 353 s each on 32 vCPUs (AMD EPYC 9755, Intel Xeon).", "basin hopping on the learned potentials PET-MAD-XS and PET-MAD-S (1.6), 2 runs (61 atoms): 641 to 713 s each on 16 vCPUs (AMD EPYC).", "r²SCAN+rVV10 relaxations of a coverage's candidates in our DFT code, with other functionals' single points (61 atoms): 968 s on 32 vCPUs (Intel Xeon).", "relaxations with a learned potential, and not DFT (61 atoms): 1 s on one shared H100."]}